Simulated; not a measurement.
{"formula": "Na4NiSeO6", "space_group": "C2", "property": "Bader charges", "method": {"name": "r²SCAN+U (U = 2.4 eV on Ni), with Bader's analysis of the density", "program": "our DFT code", "known_error": "In our tests on over 100 crystals, our DFT code's and VASP's mean charges of an element differed by 0.01 e in the median, and by about 0.3 e at most, in perchlorates, where our DFT code's match a calculation with all the electrons."}, "notes": ["A Bader charge is not an oxidation state: in a salt it's usually smaller, and in an alloy it also counts how the atoms share the space.", "Our own script averages the atoms' charges, and gives any maximum of the density on a bond between two like atoms of a non-metal or metalloid to those atoms.", "The remaining notes are on the crystal's structure and ground state.", "In our tests on oxides of divalent Mn or Ni, the gap in r²SCAN with a U was mostly too narrow, by up to 1.8 eV.", "r²SCAN+U can choose the wrong magnetic order, or give one to a crystal that really has none."], "values": {"mean_charges_e": {"Na": 0.86, "Ni": 1.28, "Se": 2.75, "O": -1.25}, "mean_basin_volumes_Å3": {"Na": 7.6, "Ni": 9.7, "Se": 6.8, "O": 13.5}}, "structure": {"cell": {"a": 5.313, "b": 9.171, "c": 5.564, "beta": 109.24}, "sites": [["Na", "2a", 0, 0, 0], ["Na", "2a", 0, 0.3196, 0], ["Na", "2a", 0, 0.6655, 0], ["Na", "2b", 0, 0.1608, 0.5], ["Ni", "2b", 0, 0.8281, 0.5], ["Se", "2b", 0, 0.4937, 0.5], ["O", "4c", 0.1956, 0.6427, 0.7013], ["O", "4c", 0.2149, 0.4841, 0.3029], ["O", "4c", 0.2261, 0.3567, 0.7024]], "relaxed_in": "r²SCAN+U (U = 2.4 eV on Ni)", "starting_structure": "a calculated one from the Open Quantum Materials Database"}, "ground_state": {"method": "r²SCAN+U", "program": "our DFT code", "energy_above_hull_meV_per_atom": 30, "magnetic_order": "antiferromagnetic"}, "run_times": {"this_property": ["Our DFT code, r²SCAN+U single point with Bader charges (24 atoms, 144 k-points, spin-polarised): 97 s on 16 vCPUs (Intel Xeon)."]}}